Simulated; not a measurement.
{"formula": "Hf4BiSbAs2", "space_group": "P-6m2", "property": "Bader charges", "method": {"name": "r²SCAN, with Bader's analysis of the density", "program": "our DFT code", "known_error": "In our tests on over 100 crystals, our DFT code's and VASP's mean charges of an element differed by 0.01 e in the median, and by about 0.3 e at most, in perchlorates, where our DFT code's match a calculation with all the electrons."}, "notes": ["A Bader charge is not an oxidation state: in a salt it's usually smaller, and in an alloy it also counts how the atoms share the space.", "Our own script averages the atoms' charges, and gives any maximum of the density on a bond between two like atoms of a non-metal or metalloid to those atoms.", "Electrons between the atoms, as in an electride, count as an atom's unless the density has a maximum there.", "The values leave out spin–orbit coupling."], "values": {"mean_charges_e": {"Hf": 1.57, "Bi": -1.24, "Sb": -1.35, "As": -1.85}, "mean_basin_volumes_Å3": {"Hf": 15.2, "Bi": 32.9, "Sb": 31.4, "As": 25.6}}, "structure": {"cell": {"a": 3.92, "c": 13.238}, "sites": [["Hf", "2g", 0, 0, 0.3591], ["Hf", "2h", "1/3", "2/3", 0.1486], ["Bi", "1a", 0, 0, 0], ["Sb", "1d", "1/3", "2/3", 0.5], ["As", "2i", "2/3", "1/3", 0.253]], "relaxed_in": "r²SCAN", "starting_structure": "a calculated one from the Open Quantum Materials Database"}, "ground_state": {"method": "r²SCAN", "program": "our DFT code", "energy_above_hull_meV_per_atom": 0, "magnetic_order": "none"}, "run_times": {"this_property": ["Our DFT code, r²SCAN single point with Bader charges (8 atoms, 676 k-points): 48 s on 4 vCPUs (AMD EPYC)."]}}